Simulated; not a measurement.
{"formula": "Ca2AgAl4Si3", "space_group": "P-4m2", "property": "Bader charges", "method": {"name": "r²SCAN, with Bader's analysis of the density", "program": "our DFT code", "known_error": "In our tests on over 100 crystals, our DFT code's and VASP's mean charges of an element differed by 0.01 e in the median, and by about 0.3 e at most, in perchlorates, where our DFT code's match a calculation with all the electrons."}, "notes": ["Sites are numbered by element in the order of the structure's list, and are given only where an element's atoms differ by 0.05 e or more.", "A Bader charge is not an oxidation state: in a salt it's usually smaller, and in an alloy it also counts how the atoms share the space.", "Our own script averages the atoms' charges, and gives any maximum of the density on a bond between two like atoms of a non-metal or metalloid to those atoms.", "Electrons between the atoms, as in an electride, count as an atom's unless the density has a maximum there."], "values": {"mean_charges_e": {"Ca": 1.39, "Ag": -1.59, "Al": 1.46, "Si": -2.34}, "charges_of_unlike_sites_e": {"Si1": -1.75, "Si2": -2.64}, "mean_basin_volumes_Å3": {"Ca": 14.6, "Ag": 27.4, "Al": 10.5, "Si": 32.8}}, "structure": {"cell": {"a": 4.374, "c": 10.291}, "sites": [["Ca", "2g", 0, 0.5, 0.2409], ["Ag", "1a", 0, 0, 0], ["Al", "1c", 0.5, 0.5, 0.5], ["Al", "1d", 0, 0, 0.5], ["Al", "2g", 0, 0.5, 0.8699], ["Si", "1b", 0.5, 0.5, 0], ["Si", "2g", 0, 0.5, 0.6287]], "relaxed_in": "r²SCAN", "starting_structure": "a calculated one from the Alexandria database"}, "ground_state": {"method": "r²SCAN", "program": "our DFT code", "energy_above_hull_meV_per_atom": 125, "magnetic_order": "none"}, "run_times": {"this_property": ["Our DFT code, r²SCAN single point with Bader charges (10 atoms, 432 k-points): 26 s on 4 vCPUs (AMD EPYC)."]}}